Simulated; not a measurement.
{"formula": "La7Ta3W4O30", "space_group": "P-1", "property": "effective masses", "method": {"name": "r²SCAN without spin–orbit coupling or phonons, as the bare bands' conductivity masses, averaged over each edge's carriers at 300 K", "program": "The DFT code and BoltzTraP2 26.3.1"}, "notes": ["A carrier's mass is the harmonic mean over directions.", "The distance to the next band is the least at one k-point, among the states within 0.1 eV of the edge.", "A density-of-states mass gives the effective density of states at 300 K, and can lie under the conductivity mass where a band isn't parabolic.", "Spin–orbit coupling on its heavy atoms can change the masses markedly.", "Coordinates of k are in the reciprocal axes of the conventional cell.", "The remaining notes are on the crystal's structure and ground state.", "In a wide-gap oxide of Ti, V, Nb, Ta, Mo or W, the gap in r²SCAN is typically 0 to 15% below the measured edge of absorption, by our tests."], "caution": "Some of these results are doubtful; see the notes after them.", "values": {"electron_mass_mₑ": 13, "electron_masses_by_direction_mₑ": {"at 16° from [1−1−1]": 8.6, "at 16° from [111]": 13, "at 12° from [01−1]": 35}, "electron_density_of_states_mass_mₑ": 11, "effective_density_of_conduction_states_at_300_K_per_cm3": 9.5e+20, "conduction_bottom_at": "Γ", "distance_to_the_next_conduction_band_eV": 0.0, "hole_mass_mₑ": 7.3, "hole_masses_by_direction_mₑ": {"at 11° from [110]": 3.8, "at 13° from [1−10]": 10, "at 6° from the normal to the ab plane": 20}, "hole_density_of_states_mass_mₑ": 9.5, "effective_density_of_valence_states_at_300_K_per_cm3": 7.4e+20, "valence_top_at": "zone-boundary point k = (0, 0.5, 0)", "distance_to_the_next_valence_band_eV": 0.0}, "structure": {"cell": {"a": 6.871, "b": 10.127, "c": 10.136, "alpha": 114.91, "beta": 103.21, "gamma": 102.78}, "sites": [["La", "1a", 0, 0, 0], ["La", "2i", 0.1239, 0.5688, 0.7671], ["La", "2i", 0.3593, 0.2355, 0.8089], ["La", "2i", 0.4526, 0.8157, 0.5708], ["Ta", "1d", 0.5, 0, 0], ["Ta", "2i", 0.1491, 0.7867, 0.1714], ["W", "2i", 0.0213, 0.1692, 0.3798], ["W", "2i", 0.3599, 0.3824, 0.2127], ["O", "2i", 0.0107, 0.9487, 0.2254], ["O", "2i", 0.0288, 0.6539, 0.5234], ["O", "2i", 0.0541, 0.3345, 0.79], ["O", "2i", 0.0734, 0.283, 0.0591], ["O", "2i", 0.2078, 0.9527, 0.6093], ["O", "2i", 0.2165, 0.8623, 0.8266], ["O", "2i", 0.2125, 0.2258, 0.2818], ["O", "2i", 0.2476, 0.2021, 0.5365], ["O", "2i", 0.2626, 0.655, 0.0419], ["O", "2i", 0.2896, 0.537, 0.3388], ["O", "2i", 0.3626, 0.9668, 0.1418], ["O", "2i", 0.3886, 0.8641, 0.3499], ["O", "2i", 0.3936, 0.1767, 0.0374], ["O", "2i", 0.4027, 0.6152, 0.6593], ["O", "2i", 0.4937, 0.5176, 0.864]], "relaxed_in": "r²SCAN", "starting_structure": "a calculated one from the Materials Project"}, "ground_state": {"method": "r²SCAN", "program": "dft", "energy_above_hull_meV_per_atom": 0, "magnetic_order": "none"}, "notes_on_the_results": {"notes": ["With spin–orbit coupling the conduction bottom is at a point near k = (0.04, −0.17, 0.25), so the electrons' masses may differ from these."], "on_the_method": {"known_error": "We have no test on bands as narrow as its electrons' and holes', whose masses depend strongly on the functional, and whose real carriers often hop as small polarons."}}, "run_times": {"this_property": ["r²SCAN single point with band energies, 6 runs (44 atoms, 36 k-points): from 12 s (bands at 1 k-point) to 2.2 min (bands at 320 k-points) on 16 vCPUs (AMD EPYC), summing to 7.7 min.", "BoltzTraP2, band interpolation and Boltzmann transport (44 atoms, 18 bands, 587 irreducible k-points): 10 s on 4 vCPUs (AMD EPYC).", "Together these used 2.1 vCPU-hours."]}}